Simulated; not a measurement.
{"formula": "Ba2ZnSb2", "space_group": "Ibam", "property": "point defect", "of": {"defect": "La on Ba's site"}, "method": {"name": "r²SCAN+rVV10 supercell at one k-point, searched from several starting structures in PBEsol, corrected for its size, and set against HSE06's band edges", "program": "VASP 6.6.1, with our DFT code for the band edges and the permittivity, and pydefect 0.10.1 for the correction", "known_error": "Twenty donors' levels were 0.15 eV from measured ones on average, but the seven deeper than 0.1 eV were 0.4 off and the worst 1.4; formation energies were 0.5 eV off for Schottky and Frenkel pairs, nearly all in halides, and a like calculation of neutral oxygen vacancies was 0.8 eV off."}, "notes": ["Charges from +1 to −1 were calculated, in a supercell of 50 atoms whose images lie 13.1 Å apart. There, at one mean-value k-point, away from Γ, VASP relaxed eleven defect structures with PBEsol, and then, with r²SCAN+rVV10, the best at each charge that the defect held. A relaxation stops, often at its first step in the second functional, once it is predicted to gain under 4 meV more in the first or 8 meV in the second, and that gain is counted. One that runs out of steps may have up to 50 meV left. The size correction (after Kumagai and Oba) uses a static permittivity of 16 to 23 by axis.", "Only the nearest neighbours are listed, so longer bonds may be left out.", "The remaining notes are on the crystal's structure and ground state.", "Without spin–orbit coupling, a narrow gap in r²SCAN+rVV10 of a compound of Sb, Te, Hg or Tl can be too wide as well as too narrow.", "With spin–orbit coupling a gap in r²SCAN+rVV10 is usually too narrow, so it needn't be nearer the real one than the gap without."], "caution": "Some of these results are doubtful; see the notes after them.", "values": {"host_band_gap_eV": 0.8, "stable_charges": [1, 0], "transition_levels": [{"charges": "+1/0", "above_valence_band_eV": 0.77, "below_conduction_band_eV": 0.03, "kind": "shallow donor"}], "formation_energy_with_fermi_level_at_valence_band_top_eV": {"+1": 0.07, "0": 0.85}, "formation_energy_with_fermi_level_in_mid_gap_eV": 0.47, "growth_for_these_energies": {"favours_the_defect": "most", "chemical_potentials_from_elements_at_0_K_eV": {"La": -2.51, "Ba": -2.12}, "in_equilibrium_with": ["solid BaZn₂Sb₂ from the Materials Project", "solid LaSb from the Materials Project", "solid LaZn₁₃ from the Materials Project"]}}, "structure": {"cell": {"a": 7.197, "b": 14.161, "c": 6.966}, "sites": [["Ba", "8j", 0.2038, 0.3632, 0], ["Zn", "4a", 0, 0, 0.25], ["Sb", "8j", 0.2054, 0.1104, 0]], "relaxed_in": "r²SCAN+rVV10", "starting_structure": "a measured one from the Crystallography Open Database"}, "ground_state": {"method": "r²SCAN+rVV10", "program": "our DFT code", "energy_above_hull_meV_per_atom": 0, "magnetic_order": "none"}, "notes_on_the_results": {"notes": ["Aligned by the mean electrostatic potential, HSE06's valence-band top lies 0.15 eV below r²SCAN+rVV10's, and its conduction-band bottom 0.16 eV above r²SCAN+rVV10's, whose gap is 0.48 eV with the supercell's settings. These values leave out spin–orbit coupling, which narrows the ground state's gap by 0.20 eV. Unless it is said below, a deep level stays put while those edges move, so its depth changes by that edge's shift.", "The level (+1/0) is shallow: no deeper state of its electron was found by a search that began in PBEsol, and a hydrogen-like model with a calculated band mass of 0.64 free-electron masses binds it by roughly 0.025 eV.", "At a charge of +1, it has 2 Zn at 3.24 Å, 6 Sb at 3.32 to 3.54 Å and 2 Ba at 4.62 Å, where Ba had 2 Zn at 3.37 Å, 6 Sb at 3.56 to 3.63 Å and 2 Ba at 4.55 Å.", "Where La has a partly filled d or f shell, its levels are less sure, since r²SCAN misplaces such a shell. At a charge of −1 the extra electrons spread widely from each of the search's usual starting structures that settled in PBEsol, whose conduction band lies too low. So four distorted starting structures were relaxed again at a k-point where that band lies 0.13 eV higher. None gave a settled structure with those electrons localised in the gap. A DX centre isn't ruled out.", "With the Fermi level at the valence-band top, the formation energy is 2.27 eV at a charge of −1. By these runs that charge is never stable, and in a larger cell the defect may not keep it."]}, "run_times": {"this_property": ["Our DFT code, r²SCAN single point, 2 runs (10 atoms): 12 s (32 k-points) and 15 s (128 k-points) on 4 vCPUs (AMD EPYC).", "Our DFT code, r²SCAN single point with band energies (10 atoms, 72 k-points, bands at 80 k-points): 10 s on 16 vCPUs (AMD EPYC).", "Our DFT code, r²SCAN single point with band energies, 2 runs (10 atoms): 9 s (48 k-points, bands at 4 k-points) and 18 s (72 k-points, bands at 22 k-points) on 4 vCPUs.", "Our DFT code, HSE06 single point with band energies (10 atoms, 48 k-points, bands at 2 k-points): 3.6 min on 16 vCPUs (AMD EPYC).", "Our DFT code, r²SCAN DFPT Γ-point phonons, permittivity and Born charges with their ground state (10 atoms, 128 k-points, further k-points of its own for the field's response): 8.3 min on 4 vCPUs (Intel Xeon 6975P-C).", "pydefect, finite-size charge corrections, 12 runs: 2 to 3 s each on 4 vCPUs (AMD EPYC), summing to 34 s.", "Its runs, timed or not, include those on the perfect crystal, and any on an element, but not those behind its hull of competing phases."]}}